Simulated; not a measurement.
{"formula": "Ti3O5(OH)2", "space_group": "C2/m", "property": "relaxed structure and ground state", "method": {"name": "B3LYP", "program": "dft", "in_general": "The crystal is relaxed with density functional theory in a plane-wave PAW code, using B3LYP, a hybrid functional that was fitted to molecules, with a fifth of exact exchange, with spin. DFT starts from a learned potential's guess (PET-MAD or PET-OMat) where that lies near the starting structure, and from the starting structure too where the guess goes far. A few collinear magnetic orders are tried wherever a moment survives, and the relaxation keeps the starting symmetry unless such an order lowers it. All this is at 0 K, for perfectly ordered crystals, without zero-point energy, spin–orbit coupling, a Hubbard U or long-range dispersion forces. Here r²SCAN relaxes each crystal first and searches its magnetic orders. B3LYP then relaxes it again on a coarser k-mesh, and its energy is corrected to the usual mesh by the change that r²SCAN shows between the two. In HSE06, where we tested it, that leaves an error of about 2 meV per atom in an insulator, and up to 20 in a metal. Where both functionals give a crystal no moments and a gap of over 0.15 eV, and r²SCAN shows that the coarser mesh displaces its structure, that is corrected in the same way."}, "structure": {"cell": {"a": 16.526, "b": 3.742, "c": 9.527, "beta": 99.79}, "sites": [["Ti", "4i", 0.1274, 0, 0.3442], ["Ti", "4i", 0.1762, 0, 0.0094], ["Ti", "4i", 0.2285, 0, 0.7118], ["O", "4i", 0.0217, 0, 0.3491], ["O", "4i", 0.0863, 0, 0.1112], ["O", "4i", 0.1376, 0, 0.827], ["O", "4i", 0.1713, 0, 0.5413], ["O", "4i", 0.2404, 0, 0.2489], ["O", "4i", 0.2921, 0, 0.958], ["O", "4i", 0.3429, 0, 0.6714], ["H", "4i", 0.0276, 0, 0.0953], ["H", "4i", 0.0355, 0, 0.6963]], "relaxed_in": "B3LYP", "starting_structure": "a calculated one from the Materials Project", "before_relaxation": {"space_group": "C2/m", "cell": {"a": 16.74, "b": 3.778, "c": 9.507, "beta": 100.28}, "sites": [["Ti", "4i", 0.1271, 0, 0.3397], ["Ti", "4i", 0.1771, 0, 0.007], ["Ti", "4i", 0.2311, 0, 0.7113], ["O", "4i", 0.0217, 0, 0.3448], ["O", "4i", 0.0868, 0, 0.1059], ["O", "4i", 0.1393, 0, 0.8204], ["O", "4i", 0.1746, 0, 0.5368], ["O", "4i", 0.2386, 0, 0.2476], ["O", "4i", 0.2925, 0, 0.9601], ["O", "4i", 0.3452, 0, 0.6755], ["H", "4i", 0.0282, 0, 0.0948], ["H", "4i", 0.037, 0, 0.6942]]}}, "values": {"volume_Å3_per_atom": 12.1, "density_g_per_cm3": 2.95, "band_gap_eV": 5.07, "least_direct_gap_eV": 5.13, "magnetic_order": "none"}, "notes_on_the_results": {"notes": ["Relaxed Ti₃O₅(OH)₂: space group C2/m, 24 atoms in the primitive cell, 12.10 Å³ per atom, 2.95 g/cm³", "Neighbours: Ti1 has 6 O (4 at 1.75 to 1.95 and 2 at 2.21 Å) [TiO₆ octahedron, uneven bonds, angles 74 to 105°]. Ti2 has 6 O (5 at 1.75 to 2.06 and 1 at 2.35 Å) [TiO₆ octahedron, uneven bonds, angles 77 to 109°]. Ti3 has 6 O (1 at 1.73, 4 at 1.96 to 2.01 and 1 at 2.40 Å) [TiO₆ octahedron, uneven bonds, angles 73 to 105°]. O1 has 1 H at 0.97 Å and 1 Ti at 1.75 Å. O2 has 1 H at 0.96 Å and 2 Ti at 1.91 and 2.21 Å (Ti–O–Ti 112°). O3 has 2 Ti at 1.75 and 2.01 Å (111° apart). O4 has 2 Ti at 1.73 and 1.89 Å (170° apart). O5 has 4 Ti (2 at 1.96, 1 at 2.21 and 1 at 2.35 Å, the nearest two 145° apart). O6 has 4 Ti (2 at 1.95, 1 at 2.06 and 1 at 2.40 Å). O7 has 3 Ti (2 at 1.95 and 1 at 1.99 Å). H1 has 1 O at 0.96 Å, and faces 1 O at 2.48 Å (O–H···O 138°). H2 has 1 O at 0.97 Å, and faces 1 O at 1.92 Å (O–H···O 166°). The shortest Ti–Ti distance is 3.10 Å.", "The strongest bonds, judged by their lengths, form layers, and the shortest contact between those is H–H at 1.89 Å. Between atoms other than H it is O–O at 2.87 Å.", "DFT ends in this structure both from the starting structure and from a learned potential's guess. Those two relaxations were in r²SCAN, from whose result B3LYP went on.", "Formation energy: −2.721 eV per atom, from hcp Ti (space group P6_3/mmc), O₂ molecules and H₂ molecules.", "Magnetism: no moments.", "r²SCAN had relaxed the crystal to 11.62 Å³ per atom.", "Band gap (B3LYP): 5.07 eV, indirect, from a point near k = (0.76, 0.35, −0.06) to a point near k = (0.83, 0, −0.17). The least direct gap is 5.13 eV, at the zone-boundary point k = (0, 0, 0.5). On this structure r²SCAN's gap is 3.57 eV, and its least direct gap is 3.65 eV. Here k is in the reciprocal axes of the conventional cell."]}, "run_times": {"this_calculation": ["r²SCAN single point, 3 runs (24 atoms): from 5 s (15 k-points) to 10 s (36 k-points, spin-polarised) on 4 vCPUs (AMD EPYC), summing to 25 s.", "r²SCAN single point (24 atoms, 144 k-points): 6 s on 16 vCPUs (AMD EPYC).", "r²SCAN relaxation, 4 runs (24 atoms): from 6 s (24 k-points, 5 steps) to 13 s (36 k-points, 11 steps) on 16 vCPUs (AMD EPYC), summing to 34 s.", "B3LYP relaxation (24 atoms, 15 k-points, 9 steps): 46 s on 16 vCPUs (AMD EPYC).", "r²SCAN single point with band energies, 2 runs (24 atoms, 36 k-points): 5 s (bands at 36 k-points) and 8 s (bands at 61 k-points) on 16 vCPUs.", "r²SCAN single point with band energies (24 atoms, 36 k-points, bands at 15 k-points): 11 s on 4 vCPUs (AMD EPYC).", "B3LYP single point with band energies (24 atoms, 25 k-points, bands at 7 k-points): 42 s on 16 vCPUs (Intel Xeon).", "Together these used 40 vCPU-minutes."]}}